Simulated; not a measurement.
{"material": "amorphous Ge₆S₅₇Se₃₇", "family": "selector and phase-change alloys", "design": {"base": "S", "second": "Ge", "second_percent": 6, "third": "Se", "third_percent": 37, "fourth": null, "fourth_percent": 0}, "nominal_atomic_percent": {"Ge": 6.0, "S": 57.0, "Se": 37.0}, "method": "A learned potential (a NEP) cooled 6 melts of about 100 atoms (starting temperature 1200 K) at 0.7 K/ps, under 0.3 GPa, and another, PET-MAD, annealed them. r²SCAN+rVV10 then relaxed each glass's atoms and volume at 0 K. The melts were cooled under a load, which was chosen to bring six trial glasses near their measured densities. So fast a quench leaves more disorder than a real glass has, and the composition may really crystallise or unmix. VASP then calculated the cells in r²SCAN+rVV10 at one k-point, without spin. A cell counts as relaxed if no force is over 0.15 eV/Å. A learned potential proposes how the ions follow a strain or a field, and directions in which it slides are pinned. That can leave one cell's modulus a fifth too high. The moduli are Voigt's averages, an upper bound. Neighbours are counted within 0.4 Å of the sum of their covalent radii but not across four-membered rings, and their means are over the atoms. The mean bond length averages each kind of bond's median. The formation energy is from the elements' crystals and molecules, whose runs had their own cutoff and k-meshes, with no correction. The electrons' responses are plain r²SCAN's. The spectrum is of independent electrons on a finer mesh, with the empty bands raised by HSE06's shift. Tauc's line is fitted where α is 100,000 to 400,000 per cm. The index is at 1550 nm, from that spectrum alone. The index leaves out the defects' absorption, below the Tauc gap or under 0.25 eV in r²SCAN. A nearly gapless cell's index can be a fifth from the others'.", "check_against_measurements": {"summary": "Against measurements on chalcogenide films and glasses, this method's mean error, and its root-mean-square error in a change, were: density 3% low and 4% (32 cases, and 1 with no value); Young's modulus 14% low and 20% (32 cases); index 7% high and 11% (18 cases); dielectric constant κ 4% high and 24% (8 cases, and 2 with no value); Tauc gap 22% low and 29% (27 cases). Over amorphous materials of all sorts, they were 1% high and 2% for 50 bond lengths, and 1% high and 13% for 53 coordination numbers. Between like materials the Tauc gap did no better than predicting no change. There were too few cases to judge dielectric constant κ. No formation energy or thermal conductivity was compared.", "properties": {"density": {"bar": "met", "least_change_taken_as_resolved": "10%"}, "Young's modulus": {"bar": "missed, with an error in a change of 20%, against a bar of 13% and 44% for predicting no change", "least_change_taken_as_resolved": "22%"}, "refractive index": {"bar": "missed, with an error in a change of 11%, against a bar of 3.5% and 22% for predicting no change", "least_change_taken_as_resolved": "13%"}, "mean bond length": {"bar": "missed, with an error in a change of 2.7% among films, against a bar of 2% and 22% for predicting no change", "least_change_taken_as_resolved": "4%"}, "mean coordination number": {"bar": "missed, with an error in a change of 13% (15% among films), against a bar of 10% and 69% for predicting no change", "least_change_taken_as_resolved": "17%"}}, "failed": {"Tauc gap, between like materials": "an error in a change of 29%, against a bar of 9% and 24% for predicting no change"}}, "remarks": ["Tauc's line is fitted to the cells' mean r²SCAN spectrum of independent electrons, raised by that much, where α is 100,000 to 400,000 cm⁻¹."], "density_g_per_cm3": {"mean": 2.968, "standard_error": 0.021, "cells": 6}, "youngs_modulus_gpa": {"mean": 10.045, "standard_error": 0.779, "cells": 5}, "refractive_index": {"mean": 2.262, "standard_error": 0.017, "cells": 4}, "static_dielectric_constant": {"mean": 5.879, "standard_error": 0.078, "cells": 4}, "tauc_gap_ev": {"mean": 1.993, "standard_error": 0.064, "cells": 4}, "mean_coordination": {"mean": 2.12, "standard_error": 0.0, "cells": 6}, "mean_bond_length_angstrom": {"mean": 2.204, "standard_error": 0.001, "cells": 6}, "formation_energy_ev_per_atom": {"mean": 0.041, "standard_error": 0.003, "cells": 6}, "reuss_lower_bound_on_youngs_modulus_gpa": 7.695, "neighbours": {"Ge": {"S": {"number": 3.111, "median_distance_angstrom": 2.251}, "Se": {"number": 0.889, "median_distance_angstrom": 2.383}}, "S": {"Ge": {"number": 0.327, "median_distance_angstrom": 2.251}, "S": {"number": 0.959, "median_distance_angstrom": 2.04}, "Se": {"number": 0.711, "median_distance_angstrom": 2.219}}, "Se": {"Ge": {"number": 0.144, "median_distance_angstrom": 2.383}, "S": {"number": 1.095, "median_distance_angstrom": 2.219}, "Se": {"number": 0.766, "median_distance_angstrom": 2.346}}}, "spectrum": {"note": "Near and below the gap it includes the defect states that so fast a quench leaves.", "photon_energy_ev": [1.0, 1.5, 2.0, 2.5, 3.0, 3.5, 4.0, 4.5, 5.0], "epsilon_2": [0.0, 0.0, 0.006, 0.929, 2.788, 4.581, 5.457, 5.584, 5.382]}, "notes_on_the_results": {"remarks": ["Cell 6 gave no elastic constants. They came out unstable, which this method's noise can cause.", "HSE06's highest filled and lowest empty levels at Γ, which may be a defect's, lie 2.39, 2.01, 2.30, 2.22 eV apart in the cells. It puts the six levels on each side of the gap 0.71 eV further apart, on average, than r²SCAN does.", "The cells' own indices are 2.224, 2.250, 2.305, 2.266, and those cells' mean density is 2.981 g/cm³."]}, "run_times": ["melt and quench on a learned NEP in LAMMPS, and an anneal on PET-MAD-S 1.6, 6 runs (100 atoms): 1,109 to 1,261 s each on 4 vCPUs (AMD EPYC).", "r²SCAN+rVV10 relaxation in VASP, 6 runs (100 atoms): 770 to 5,862 s each on 16 vCPUs (AMD EPYC, Intel Xeon).", "r²SCAN response to a field in VASP, 4 runs (100 atoms): 2,533 to 3,601 s each on 16 vCPUs (AMD EPYC).", "r²SCAN+rVV10 force constants in VASP, 4 runs (100 atoms): 433 to 800 s each on 16 vCPUs (AMD EPYC, Intel Xeon).", "r²SCAN+rVV10 elastic constants in VASP, 5 runs (100 atoms): 1,065 to 1,497 s each on 16 vCPUs (AMD EPYC, Intel Xeon).", "HSE06 levels in VASP, 4 runs (100 atoms): 178 to 251 s each on 16 vCPUs (AMD EPYC, Intel Xeon).", "r²SCAN optical spectrum in VASP, 4 runs (100 atoms): 477 to 992 s each on 16 vCPUs (AMD EPYC, Intel Xeon).", "r²SCAN+rVV10 elastic constants in VASP, with no result: 1,386 s on 16 vCPUs (Intel Xeon)."]}